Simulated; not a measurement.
{"material": "amorphous Sn₈Se₉₂", "family": "selector and phase-change alloys", "design": {"base": "Se", "second": "Sn", "second_percent": 8, "third": null, "third_percent": 0, "fourth": null, "fourth_percent": 0}, "nominal_atomic_percent": {"Se": 92.0, "Sn": 8.0}, "method": "One cell of this glass, which learned potentials quenched from the melt and DFT then relaxed. One cell's values scatter about the glass's. The melts were cooled under a load, which was chosen to bring six trial glasses near their measured densities. So fast a quench leaves more disorder than a real glass has, and the composition may really crystallise or unmix. VASP then calculated the cells in r²SCAN+rVV10 at one k-point, without spin. A cell counts as relaxed if no force is over 0.15 eV/Å. A learned potential proposes how the ions follow a strain or a field, and directions in which it slides are pinned. That can leave one cell's modulus a fifth too high. The moduli are Voigt's averages, an upper bound. Neighbours are counted within 0.4 Å of the sum of their covalent radii but not across four-membered rings, and their means are over the atoms. The mean bond length averages each kind of bond's median. The formation energy is from the elements' crystals and molecules, whose runs had their own cutoff and k-meshes, with no correction. The electrons' responses are plain r²SCAN's. The spectrum is of independent electrons on a finer mesh, with the empty bands raised by HSE06's shift. Tauc's line is fitted where α is 100,000 to 400,000 per cm. The index is at 1550 nm, from that spectrum alone. The index leaves out the defects' absorption, below the Tauc gap or under 0.25 eV in r²SCAN. A nearly gapless cell's index can be a fifth from the others'.", "check_against_measurements": {"summary": "Against measurements on chalcogenide films and glasses, this method's mean error, and its root-mean-square error in a change, were: density 3% low and 4% (32 cases, and 1 with no value); Young's modulus 14% low and 20% (32 cases); index 7% high and 11% (18 cases); dielectric constant κ 4% high and 24% (8 cases, and 2 with no value); Tauc gap 22% low and 29% (27 cases). Over amorphous materials of all sorts, they were 1% high and 2% for 50 bond lengths, and 1% high and 13% for 53 coordination numbers. Between like materials the Tauc gap did no better than predicting no change. There were too few cases to judge dielectric constant κ. No formation energy or thermal conductivity was compared.", "properties": {"density": {"bar": "met", "least_change_taken_as_resolved": "10%"}, "Young's modulus": {"bar": "missed, with an error in a change of 20%, against a bar of 13% and 44% for predicting no change", "least_change_taken_as_resolved": "22%"}, "refractive index": {"bar": "missed, with an error in a change of 11%, against a bar of 3.5% and 22% for predicting no change", "least_change_taken_as_resolved": "13%"}, "mean bond length": {"bar": "missed, with an error in a change of 2.7% among films, against a bar of 2% and 22% for predicting no change", "least_change_taken_as_resolved": "4%"}, "mean coordination number": {"bar": "missed, with an error in a change of 13% (15% among films), against a bar of 10% and 69% for predicting no change", "least_change_taken_as_resolved": "17%"}}, "failed": {"Tauc gap, between like materials": "an error in a change of 29%, against a bar of 9% and 24% for predicting no change"}}, "atoms_in_the_cell": {"Se": 92, "Sn": 8}, "density_g_per_cm3": 4.376, "youngs_modulus_gpa": 12.831, "mean_coordination": 2.16, "mean_bond_length_angstrom": 2.422, "formation_energy_ev_per_atom": -0.002, "static_dielectric_constant": 8.492, "refractive_index": 2.666, "tauc_gap_ev": 1.324, "bulk_modulus_gpa": 11.683, "shear_modulus_gpa": 4.871, "electronic_dielectric_constant": 6.983, "hse06_gap_between_levels_at_gamma_ev": 1.617, "failures": [], "structure_from_the_learned_potential": {"cubic_cell_side_angstrom": 14.579, "positions_angstrom": {"Se": [[10.667, 8.087, 9.924], [10.894, 0.104, 13.26], [12.851, 12.808, 3.414], [5.536, 4.968, 8.772], [14.431, 0.244, 5.466], [5.438, 2.9, 7.551], [14.429, 8.203, 8.619], [7.183, 6.081, 7.558], [6.713, 1.113, 12.15], [2.659, 7.785, 3.193], [10.791, 13.971, 5.76], [7.313, 10.045, 7.198], [9.102, 12.744, 6.914], [8.991, 4.75, 1.575], [7.947, 0.972, 14.195], [4.228, 10.412, 11.217], [12.063, 11.286, 11.282], [1.003, 10.271, 9.269], [5.464, 2.725, 2.614], [1.535, 12.73, 11.799], [9.912, 8.348, 2.283], [13.112, 14.161, 12.763], [8.932, 1.05, 9.05], [9.364, 13.102, 12.295], [1.178, 10.381, 5.372], [6.628, 11.713, 4.259], [10.279, 5.054, 9.172], [3.76, 8.138, 7.653], [14.139, 1.953, 1.861], [9.444, 5.59, 12.766], [5.901, 6.564, 5.595], [4.756, 1.338, 9.114], [4.196, 12.493, 7.063], [13.404, 0.699, 10.687], [10.059, 10.28, 10.287], [0.214, 11.894, 2.44], [1.752, 8.297, 12.486], [0.891, 5.285, 9.886], [13.512, 4.54, 13.914], [10.944, 11.842, 2.449], [2.106, 5.148, 7.907], [3.231, 13.761, 1.612], [4.597, 13.051, 14.389], [1.876, 14.293, 4.476], [7.845, 11.737, 0.981], [12.55, 2.659, 7.913], [2.371, 0.155, 12.674], [8.702, 7.79, 13.183], [12.166, 8.193, 13.15], [5.665, 11.057, 0.35], [1.698, 9.507, 14.493], [7.008, 9.142, 9.325], [4.841, 2.208, 13.003], [0.562, 2.967, 14.455], [2.494, 0.762, 8.637], [10.511, 9.945, 3.886], [9.509, 7.826, 6.037], [7.63, 8.007, 2.644], [13.409, 9.454, 11.588], [6.59, 7.596, 14.149], [14.351, 13.922, 7.652], [11.672, 3.275, 9.984], [0.735, 3.667, 6.582], [9.271, 3.078, 5.153], [12.952, 3.706, 2.821], [9.99, 0.745, 2.267], [11.728, 3.088, 13.533], [3.4, 6.648, 12.749], [5.433, 13.48, 5.269], [2.073, 3.932, 11.391], [3.349, 1.407, 5.273], [9.225, 11.241, 13.727], [2.622, 4.954, 1.222], [3.356, 2.69, 1.661], [6.455, 10.918, 10.793], [4.841, 10.207, 3.827], [11.928, 10.83, 6.974], [1.008, 13.459, 0.836], [7.381, 5.941, 3.89], [0.135, 8.339, 1.214], [8.543, 4.871, 10.719], [5.787, 4.351, 13.392], [2.18, 3.375, 4.789], [3.086, 12.229, 10.106], [10.711, 5.935, 5.255], [1.03, 6.636, 4.461], [12.704, 9.339, 0.542], [8.326, 1.452, 3.776], [4.187, 6.154, 2.552], [7.573, 14.403, 7.503], [5.404, 7.594, 12.028], [12.75, 6.274, 6.444]], "Sn": [[10.879, 3.033, 1.429], [7.13, 3.218, 0.668], [4.832, 10.069, 6.389], [14.401, 11.387, 7.263], [1.302, 1.545, 10.788], [1.442, 8.077, 6.551], [10.376, 1.589, 7.016], [11.673, 8.352, 7.543]]}}, "structure_relaxed_by_dft": {"cubic_cell_side_angstrom": 14.608, "positions_angstrom": {"Se": [[10.927, 8.162, 9.951], [11.064, 14.437, 13.629], [13.252, 11.63, 3.48], [5.232, 5.066, 8.585], [13.926, 0.517, 5.37], [5.023, 2.969, 7.438], [0.038, 8.622, 8.659], [7.126, 5.901, 7.537], [6.867, 0.425, 12.614], [2.416, 8.639, 3.272], [9.437, 13.635, 6.217], [7.532, 10.141, 7.01], [9.635, 12.937, 8.482], [9.046, 4.683, 1.443], [7.86, 0.633, 0.171], [4.692, 10.558, 11.136], [12.144, 11.089, 11.966], [0.494, 10.766, 9.526], [5.478, 2.848, 2.664], [1.943, 12.614, 11.647], [9.867, 8.368, 2.426], [13.284, 14.101, 12.99], [8.459, 1.61, 9.309], [9.542, 12.954, 12.534], [1.277, 11.349, 5.669], [6.723, 12.291, 4.182], [10.701, 5.27, 8.953], [3.774, 8.595, 7.568], [14.308, 2.345, 1.865], [9.542, 5.415, 12.572], [5.915, 6.568, 5.545], [4.622, 1.396, 9.093], [4.564, 12.869, 7.124], [13.384, 0.688, 10.899], [10.313, 10.301, 10.507], [14.5, 10.948, 1.618], [2.072, 8.434, 12.212], [0.413, 4.896, 10.261], [13.524, 4.398, 13.567], [11.023, 11.97, 2.732], [1.259, 5.337, 8.145], [3.073, 13.136, 1.884], [4.599, 12.988, 0.11], [1.303, 14.603, 4.32], [7.798, 11.413, 1.0], [11.478, 2.731, 6.554], [2.21, 14.598, 12.898], [8.804, 7.616, 13.045], [12.315, 7.653, 13.287], [5.658, 10.884, 0.133], [2.004, 8.67, 14.537], [7.236, 9.093, 9.071], [4.998, 1.808, 12.967], [0.692, 3.105, 14.421], [2.378, 0.691, 8.696], [10.018, 10.22, 3.913], [9.71, 7.704, 6.04], [7.573, 7.909, 2.434], [13.527, 9.267, 12.043], [6.659, 7.322, 13.899], [13.925, 14.496, 7.684], [11.926, 3.253, 8.781], [0.287, 3.622, 6.751], [7.938, 2.632, 4.95], [13.152, 4.229, 2.666], [10.846, 1.08, 2.935], [11.755, 2.873, 13.539], [3.554, 6.628, 11.822], [5.342, 13.928, 5.129], [2.124, 3.728, 11.399], [2.903, 1.567, 5.176], [9.322, 11.016, 13.899], [3.859, 5.807, 1.017], [3.477, 3.603, 1.709], [6.974, 10.761, 10.739], [5.115, 10.587, 3.799], [11.852, 11.03, 6.862], [0.946, 12.894, 0.841], [7.308, 5.953, 3.76], [0.629, 6.877, 0.684], [8.865, 4.886, 10.381], [6.053, 3.918, 13.171], [1.778, 3.597, 4.968], [3.778, 12.569, 10.191], [11.382, 6.708, 4.697], [0.777, 7.446, 4.578], [13.102, 7.83, 0.879], [8.533, 1.007, 3.348], [4.202, 7.164, 2.94], [7.692, 13.972, 9.268], [5.717, 7.41, 11.661], [12.972, 6.423, 6.466]], "Sn": [[11.124, 3.193, 1.449], [7.172, 3.056, 0.704], [5.055, 10.439, 6.352], [14.143, 11.955, 7.455], [1.28, 1.347, 10.934], [1.484, 8.945, 6.514], [9.246, 1.496, 6.865], [11.804, 8.524, 7.52]]}}, "run_times": ["melt and quench on a learned NEP in LAMMPS, and an anneal on PET-MAD-S 1.6, 6 runs (100 atoms): 763 to 1,334 s each on 4 vCPUs (AMD EPYC, Intel Xeon).", "r²SCAN+rVV10 relaxation in VASP, 6 runs (100 atoms): 443 to 2,183 s each on 16 vCPUs (AMD EPYC, Intel Xeon).", "r²SCAN response to a field in VASP, 3 runs (100 atoms): 1,728 to 2,725 s each on 16 vCPUs (AMD EPYC, Intel Xeon).", "r²SCAN+rVV10 force constants in VASP, 3 runs (100 atoms): 449 to 651 s each on 16 vCPUs (AMD EPYC, Intel Xeon).", "r²SCAN+rVV10 elastic constants in VASP, 6 runs (100 atoms): 649 to 924 s each on 16 vCPUs (AMD EPYC, Intel Xeon).", "HSE06 levels in VASP, 4 runs (100 atoms): 155 to 312 s each on 16 vCPUs (AMD EPYC, Intel Xeon).", "r²SCAN optical spectrum in VASP, 4 runs (100 atoms): 427 to 911 s each on 16 vCPUs (AMD EPYC, Intel Xeon).", "r²SCAN response to a field in VASP, with no result: 93 s on 16 vCPUs (AMD EPYC)."]}